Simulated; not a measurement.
{"formula": "LaZr2", "space_group": "Cmcm", "property": "orbital make-up of the electronic states", "method": {"name": "r²SCAN, with Löwdin's projections of the states", "program": "our DFT code", "known_error": "In our tests on 61 crystals, our DFT code and VASP agreed within 0.05 eV on a centre and 1 point on a share nine times in ten, but another choice of orbitals often changes a share by 10 to 60% of itself, and typically moves a centre by 0.1 eV, or by 0.3 for an early metal's d and 0.7 for a metal's p."}, "notes": ["Our DFT code projects the states on free atoms' orbitals, made orthogonal by Löwdin's method, and our own script averages over energy, so counts and shares are approximate.", "A shell's centre is the mean energy of the middle 80% of its filled states, over all its element's atoms, and its marks are the means around their 10% and 90% points. Its count includes its share of the bonds, so a formally empty shell has one too.", "Energies are from the Fermi level, and states are counted down to −12 eV, or −17 for La 5d and Zr 4d. A shell may have gaps between its marks, so its centre is a mean and needn't be a level. Weight in a distant band can pull a mark far out, and the centre too.", "Densities of states are of both spins, and are converged to about 5%, except beside narrow peaks and in dips. Those at the Fermi level are averaged over about 0.1 eV, so beside a steep edge they take in its tail.", "The rest of the states lies in shells that aren't named, such as most elements' outer s, or in no orbital, as between the atoms. Most metals' empty p shells aren't projected on, so their neighbours' counts and shares take in part of that weight.", "The d shell of La is wide enough to take in part of the neighbours' states, so its weight in the filled states and at the Fermi level can be too high.", "The f shell of La is empty in the free atom, so its count is mixed in from other states, and its weight in the filled states and at the Fermi level depends much on the projection."], "structure": {"cell": {"a": 3.337, "b": 18.692, "c": 5.333}, "sites": [["La", "4c", 0, 0.0613, 0.25], ["Zr", "4c", 0, 0.3663, 0.25], ["Zr", "4c", 0, 0.7261, 0.25]], "relaxed_in": "r²SCAN", "starting_structure": "a calculated one from the Alexandria database"}, "values": {"filled_shells": {"La 5d": {"electrons_per_atom": 2.5, "centre_eV": -1.22, "lower_mark_eV": -2.5, "upper_mark_eV": -0.3}, "La 4f": {"electrons_per_atom": 0.1, "centre_eV": -0.7, "lower_mark_eV": -1.8, "upper_mark_eV": -0.1}, "Zr 4d": {"electrons_per_atom": 3.0, "centre_eV": -1.21, "lower_mark_eV": -2.3, "upper_mark_eV": -0.3}}, "states_at_the_fermi_level_per_eV_per_atom": 0.64, "mean_states_per_eV_per_atom_in_ranges_from_the_fermi_level": {"−1.5 to 0 eV": 1.39, "−0.3 to 0 eV": 1.04, "0 to 0.3 eV": 0.76, "0 to 1.5 eV": 1.51}, "shares_at_the_fermi_level_percent": {"Zr 4d": 53, "La 5d": 32, "La 4f": 5, "the rest": 10}, "states_at_the_fermi_level_per_eV_per_atom_of_its_element": {"La 5d": 0.6, "La 4f": 0.09, "Zr 4d": 0.51}}, "ground_state": {"method": "r²SCAN", "program": "our DFT code", "energy_above_hull_meV_per_atom": 113, "magnetic_order": "none"}, "notes_on_the_results": {"notes": ["Within 1.5 eV of the Fermi level the density of states, per eV and atom and averaged over about 0.1 eV, is highest (2.25) at +1.10 eV. Within 1.5 eV of the Fermi level it is lowest (0.58) at +0.05 eV."]}, "run_times": {"this_property": ["Our DFT code, r²SCAN single point with density of states (6 atoms, 847 k-points, 5,200-point k-mesh for the density of states): 25 s on 16 vCPUs (AMD EPYC)."]}}